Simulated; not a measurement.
{"material": "amorphous In₁₉Te₈₁", "family": "selector and phase-change alloys", "design": {"base": "Te", "second": "In", "second_percent": 19, "third": null, "third_percent": 0, "fourth": null, "fourth_percent": 0}, "nominal_atomic_percent": {"In": 19.0, "Te": 81.0}, "method": "A learned potential (a NEP) made 4 melts of about 100 atoms at 1400 K. The DFT code then cooled them on r²SCAN+rVV10's own forces, from 1200 to 300 K at 14 K/ps under 0.3 GPa, at Γ, with large-core PAW datasets, a cutoff of 300 eV, a smearing of 0.15 eV, steps of 12 fs and a loose convergence of the electrons. It then relaxed the atoms and the volume at 0 K, with its usual datasets. The load was chosen to bring six trial glasses near their measured densities when a learned potential cooled them. So fast a quench leaves more disorder than a real glass has, and the composition may really crystallise or unmix. The DFT code calculated the cells in r²SCAN+rVV10 at Γ, without spin. A cell counts as relaxed if no force is over 0.15 eV/Å. A learned potential proposes how the ions follow a strain or a field, and directions in which it slides are pinned. That can leave one cell's modulus a fifth too high. The moduli are Voigt's averages, an upper bound. Neighbours are counted within 0.4 Å of the sum of their covalent radii but not across four-membered rings, and their means are over the atoms. The mean bond length averages each kind of bond's median. The formation energy is from the elements' crystals, in the same build and at the same cutoff but on their own k-meshes, with no correction. The electrons' responses are plain r²SCAN's. ε∞ and the Born charges are by perturbation theory, on a shifted 2×2×2 mesh. The spectrum is the DFT code's, of independent electrons on a 2×2×2 mesh, with the empty bands raised by HSE06's shift. Tauc's line is fitted where α is 100,000 to 400,000 per cm. The index is at 1550 nm, from that spectrum alone. The index leaves out the defects' absorption, below the Tauc gap or under 0.25 eV in r²SCAN. From that cut up to the foot of the range of Tauc's fit, or to 0.2 eV above the cut if that is higher, ε₂ is capped by a curve of Tauc's form, (1 − cut/E)², which is scaled to meet the spectrum there, so that ε₂ falls to zero with no step. That shape is a choice. The index's standard error holds the cut and the cap still. A nearly gapless cell's index can be a fifth from the others'. In plain r²SCAN the mean gap of the cells is 0.71 eV at Γ, but 0.57 eV on the spectrum's mesh, so a gap at Γ can overstate a cell's band gap.", "check_against_measurements": "None of these values has been checked against measurements.", "density_g_per_cm3": {"mean": 5.695, "standard_error": 0.031, "cells": 4}, "youngs_modulus_gpa": null, "refractive_index": {"mean": 4.035, "standard_error": 0.08, "cells": 4}, "static_dielectric_constant": {"mean": 29.492, "standard_error": 2.576, "cells": 4}, "tauc_gap_ev": {"mean": 0.841, "standard_error": 0.054, "cells": 4}, "mean_coordination": {"mean": 2.758, "standard_error": 0.052, "cells": 4}, "mean_bond_length_angstrom": {"mean": 2.839, "standard_error": 0.007, "cells": 4}, "formation_energy_ev_per_atom": {"mean": -0.098, "standard_error": 0.004, "cells": 4}, "reuss_lower_bound_on_youngs_modulus_gpa": null, "neighbours": {"In": {"Te": {"number": 4.118, "median_distance_angstrom": 2.842}}, "Te": {"In": {"number": 0.963, "median_distance_angstrom": 2.842}, "Te": {"number": 1.477, "median_distance_angstrom": 2.835}}}, "spectrum": {"note": "Near and below the gap it includes the defect states that so fast a quench leaves. There one cell's transition can dominate, and so coarse a mesh can exaggerate it.", "photon_energy_ev": [0.3, 0.8, 1.3, 1.8, 2.3, 2.8, 3.3, 3.8], "epsilon_2": [0.0, 0.062, 5.902, 13.399, 17.082, 16.914, 14.054, 10.318]}, "each_cells_hse06_gap_between_levels_at_gamma_ev": [1.097, 0.973, 1.074, 0.909], "hse06_shift_of_the_spectrum_ev": 0.332, "each_cells_refractive_index": [3.806, 4.18, 4.029, 4.115], "notes_on_the_results": {"why_null": "Values of youngs_modulus_gpa and reuss_lower_bound_on_youngs_modulus_gpa that aren't known to be sound are left out.", "remarks": ["HSE06's highest filled and lowest empty levels at Γ may be a defect's.", "HSE06's shift is how much further apart it puts the six levels on each side of the gap, on average, than r²SCAN does.", "Tauc's line is fitted to the cells' mean r²SCAN spectrum of independent electrons, raised by HSE06's shift, where α is 100,000 to 400,000 cm⁻¹.", "The cells that have a spectrum have a mean density of 5.695 g/cm³.", "The index depends on the place and the shape of its cut. With a linear ramp from 0.2 eV below the cut to 0.2 eV above it, in place of the cap, it would be 4.037."]}, "run_times": ["melt and quench on a learned NEP in LAMMPS, and an anneal on PET-MAD-S 1.6, of which only 4 hot melts are used here, 6 runs (97 to 104 atoms): 622 to 675 s each on 4 vCPUs (AMD EPYC).", "r²SCAN+rVV10 dynamics in the DFT code, for one of a quench's four stages, 16 runs (97 to 104 atoms): 151 to 252 s each on one H100.", "r²SCAN+rVV10 relaxation, 4 runs (97 to 104 atoms): 129 to 179 s each on 8 vCPUs (AMD EPYC, Intel Xeon).", "r²SCAN optical spectrum and HSE06 levels in the DFT code, 4 runs (97 to 104 atoms): 181 to 542 s each on 16 vCPUs (AMD EPYC, Intel Xeon).", "r²SCAN+rVV10 elastic constants in the DFT code, with the ions' moves proposed by the learned potential PET-MAD-S 1.6, 4 runs (97 to 104 atoms): 261 to 750 s each on 16 vCPUs (AMD EPYC, Intel Xeon).", "r²SCAN response to a field in the DFT code, 4 runs (97 to 104 atoms): 24 to 42 s each on one H100.", "r²SCAN+rVV10 force constants in the DFT code, along moves proposed by the learned potential PET-MAD-S 1.6, 4 runs (97 to 104 atoms): 169 to 301 s each on 16 vCPUs (AMD EPYC, Intel Xeon)."]}